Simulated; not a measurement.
{"formula": "C22H14O", "space_group": "P-1", "property": "Bader charges", "method": {"name": "r²SCAN+rVV10, with Bader's analysis of the density", "program": "our DFT code", "known_error": "In our tests on over 100 crystals, our DFT code's and VASP's mean charges of an element differed by 0.01 e in the median, and by about 0.3 e at most, in perchlorates, where our DFT code's match a calculation with all the electrons."}, "notes": ["Sites are numbered by element in the order of the structure's list, and are given only where an element's atoms differ by 0.05 e or more.", "A Bader charge is not an oxidation state: in a salt it's usually smaller, and in an alloy it also counts how the atoms share the space.", "Our own script averages the atoms' charges, and gives any maximum of the density on a bond between two like atoms of a non-metal or metalloid to those atoms.", "The remaining notes are on the crystal's structure and ground state.", "In a crystal of molecules, the gap in r²SCAN+rVV10 was typically 35 to 45% narrower than by G₀W₀ in our tests."], "structure": {"cell": {"a": 8.908, "b": 10.048, "c": 10.231, "alpha": 102.53, "beta": 109.86, "gamma": 114.15}, "sites": [["C", "2i", 0.0099, 0.3991, 0.3423], ["C", "2i", -0.0001, 0.8711, 0.6156], ["C", "2i", 0.0147, 0.5331, 0.3172], ["C", "2i", 0.1484, 0.4679, 0.7314], ["C", "2i", 0.1379, 0.8848, 0.1569], ["C", "2i", 0.1702, 0.2608, 0.4167], ["C", "2i", 0.1608, 0.8664, 0.6633], ["C", "2i", 0.1743, 0.3926, 0.3968], ["C", "2i", 0.1628, 0.733, 0.6864], ["C", "2i", 0.1707, 0.9179, 0.0407], ["C", "2i", 0.284, 0.4911, 0.1277], ["C", "2i", 0.2812, 0.974, 0.3075], ["C", "2i", 0.3214, 0.5955, 0.7603], ["C", "2i", 0.3305, 0.7295, 0.7389], ["C", "2i", 0.345, 0.0414, 0.0758], ["C", "2i", 0.3481, 0.3899, 0.7969], ["C", "2i", 0.3596, 0.3977, 0.1586], ["C", "2i", 0.3917, 0.642, 0.1335], ["C", "2i", 0.4206, 0.2962, 0.8287], ["C", "2i", 0.4555, 0.0979, 0.3425], ["C", "2i", 0.4522, 0.5421, 0.8025], ["C", "2i", 0.4886, 0.1344, 0.227], ["H", "2i", 0.0031, 0.9763, 0.6027], ["H", "2i", 0.0018, 0.7905, 0.1311], ["H", "2i", 0.061, 0.8485, 0.9225], ["H", "2i", 0.1438, 0.6331, 0.3378], ["H", "2i", 0.1383, 0.4461, 0.0984], ["H", "2i", 0.2974, 0.2576, 0.4571], ["H", "2i", 0.2906, 0.9664, 0.6849], ["H", "2i", 0.2558, 0.9488, 0.3984], ["H", "2i", 0.3049, 0.4945, 0.4217], ["H", "2i", 0.2741, 0.2808, 0.1532], ["H", "2i", 0.3283, 0.7114, 0.1071], ["H", "2i", 0.3342, 0.1814, 0.826], ["H", "2i", 0.371, 0.0671, -0.0146], ["H", "2i", 0.4341, 0.8312, 0.5396], ["O", "2i", 0.1652, 0.3445, 0.7549]], "relaxed_in": "r²SCAN+rVV10", "starting_structure": "a measured one from the Crystallography Open Database"}, "values": {"mean_charges_e": {"C": 0.02, "H": 0.05, "O": -1.17}, "charges_of_unlike_sites_e": {"C1": 0.0, "C2": -0.04, "C3": 0.03, "C4": 0.44, "C5": -0.05, "C6": -0.03, "C7": -0.06, "C8": -0.04, "C9": -0.01, "C10": -0.05, "C11": -0.03, "C12": -0.05, "C13": 0.0, "C14": 0.02, "C15": -0.04, "C16": 0.43, "C17": -0.02, "C18": -0.04, "C19": 0.01, "C20": -0.05, "C21": 0.0, "C22": -0.02}, "mean_basin_volumes_Å3": {"C": 10.8, "H": 7.0, "O": 14.3}}, "ground_state": {"method": "r²SCAN+rVV10", "program": "our DFT code", "energy_above_hull_meV_per_atom": 179, "magnetic_order": "none"}, "notes_on_the_results": {"notes": ["The basins leave out 2% of the cell, where the density is under 0.001 electrons per bohr³.", "The remaining notes are on the crystal's structure and ground state.", "Its volume ends 6% smaller than in the measured structure from which it began. The calculation leaves out thermal and zero-point expansion."]}, "run_times": {"this_property": ["Our DFT code, r²SCAN+rVV10 single point with Bader charges (74 atoms, 64 k-points): 84 s on 16 vCPUs (Intel Xeon)."]}}